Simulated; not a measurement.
{"formula": "RhGa", "space_group": "P2_13", "property": "optical response and colour of a metal", "method": {"name": "r²SCAN", "program": "dft", "known_error": "In our tests on 21 metals, its reflectance near 633 nm missed the measured one by 4 percentage points in the median, but by 19 to 28 in copper, TiN and AuAl₂, and in an earlier test by 38 in VN."}, "notes": ["The spectrum is that of independent particles, without local fields or spin–orbit coupling. The free electrons' damping isn't calculated, but taken as 0.1 eV. The transitions between bands are smeared by 0.1 eV, and their lifetimes, which would smooth peaks and dips, are left out.", "A reflectance is a flat surface's at normal incidence, and the colour is that of its mirror reflection in daylight. They and ε are means over polarisations. The film is free-standing and has that mean ε, and the sunlight is AM1.5G. The sphere is far smaller than the wavelength, and a value for a range is a mean over photon energy. The dip is the lowest clear local minimum from 390 to 750 nm, and its place is only rough.", "The lowest plasmon is taken as the first energy at which ε₁ rises through zero with an ε₂ under 2, or under 5 if that zero is sharp. The strongest peak of energy loss can lie far higher. Over 8 eV ε₁ often grazes zero, so the plasmon can be many eV wide, and another zero could have counted. Its energy hasn't been tested against measurement."], "structure": {"cell": {"a": 4.823}, "sites": [["Rh", "4a", 0.3569, 0.3569, 0.3569], ["Ga", "4a", 0.6575, 0.6575, 0.6575]], "relaxed_in": "r²SCAN", "starting_structure": "a calculated one from the Alexandria database"}, "values": {"unscreened_plasma_energy_of_free_electrons_eV": 1.56, "lowest_plasmon_eV": 18.43, "interband_onset_eV": null, "reflectance_percent": {"450 nm": 38, "550 nm": 58, "633 nm": 60, "650 nm": 60}, "permittivity_at_633_nm": {"ε1": -3.9, "ε2": 25}, "dip_in_reflectance": {"wavelength_nm": 460, "reflectance_percent": 38}, "interband_ε2": {"0.5 eV": 80, "0.75 eV": 30, "1 eV": 32, "1.25 eV": 27, "1.5 eV": 35, "2 eV": 24, "3 eV": 14, "5 eV": 6.8}, "plasmonic_quality_−ε1/ε2_at_633_nm": 0.16, "colour_CIELAB": {"L*": 80, "a*": -1, "b*": 17, "C*": 17}, "sunlight_absorbed_by_an_opaque_piece_percent": 43, "daylight_through_a_10_nm_film_percent": 26, "absorption_of_a_small_sphere_in_water_um2_per_um3": {"400 to 700 nm": 17, "700 to 1350 nm": 4.2}, "mean_interband_ε2_from_800_to_2500_nm": 35}, "ground_state": {"method": "r²SCAN", "program": "dft", "energy_above_hull_meV_per_atom": 67, "magnetic_order": "none"}, "notes_on_the_results": {"notes": ["The mean ε₁ first rises through zero at 0.78 eV, but with an ε₂ of 31 that is too damped to count as a plasmon. The lowest zero that is sharp, or has little loss, is the plasmon at 18.43 eV.", "Up to 8 eV, the mean ε₂ of the transitions between bands has local peaks of 15 at 3.1 eV, 10 at 5.6 eV and 9.1 at 6.6 eV. It is already over 1 at 0.3 eV, the lowest energy that is looked at, so no onset is given. A clear window, in which it stays under 1 just above the plasmon, is looked for only where the plasmon lies under 5 eV.", "Between 0.5 and 5 eV, a small sphere of it in water absorbs with its most prominent peak at 4.76 eV, where its cross-section for each volume is 47 μm² per μm³ and ε is 1.7 + 7.0i. The sphere's plasmon needs ε₁ near −3.5 and a small ε₂.", "The remaining notes are on the crystal's structure and ground state.", "The crystal lies 67 meV per atom above another structure of this formula, a measured one (COD 1540930) in space group Pm-3m."]}, "run_times": {"this_property": ["r²SCAN single point with independent-particle optics (8 atoms, 9×9×9 k-mesh, 116 bands, k·p interpolation between the k-points): 80 s on 4 vCPUs (Intel Xeon)."]}}